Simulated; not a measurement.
{"formula": "LiSrBi", "space_group": "Pnma", "property": "large polarons", "method": {"name": "r²SCAN+rVV10, by Fröhlich's model and Feynman's solution of it, from the band masses, the Born charges and the vibrations at Γ, with the response to a field in r²SCAN", "program": "dft", "known_error": "In our tests on six simple semiconductors and halides, the electrons' coupling lay within 20% of the value that follows from measurements in five (listed by Devreese, arXiv:cond-mat/0004497) and was half of it in CuCl (whose measured phonon we took from memory), and holes, edges of d or f bands and compounds of Pb, Bi or Po weren't tested."}, "notes": ["Spin–orbit coupling is left out. Where an edge is made of the levels of Bi, other than s levels, it can change that carrier's mass severalfold, and the other values change with the mass.", "Masses are in electron masses, at the polar phonons' energy from each band edge, and α is the Fröhlich coupling. The model leaves out short-range forces, which can trap a carrier whatever its α.", "Here k is in the reciprocal vectors of the cell that is given.", "The remaining notes are on the crystal's structure and ground state.", "The ground state's two gaps alone don't show whether spin–orbit coupling has inverted the bands.", "Without spin–orbit coupling, the gap in r²SCAN+rVV10 of a compound of Pb, Bi or Po can be far wider than the real one, as it is in PbTe and Bi₂Te₃.", "With spin–orbit coupling a gap in r²SCAN+rVV10 is usually too narrow, unless the bands are inverted, so it needn't be nearer the real one than the gap without."], "caution": "Some of these results are doubtful; see the notes after them.", "values": {"electron_frohlich_coupling": 0.965, "electron_polaron_binding_meV": 18, "electron_polaron_mass_m_e": 0.59, "hole_frohlich_coupling": 0.644, "hole_polaron_binding_meV": 12, "hole_polaron_mass_m_e": 0.24, "mean_longitudinal_polar_phonon_meV": 18}, "structure": {"cell": {"a": 8.148, "b": 4.894, "c": 8.594}, "sites": [["Li", "4c", 0.1589, 0.25, 0.0753], ["Sr", "4c", 0.0038, 0.25, 0.7077], ["Bi", "4c", 0.276, 0.25, 0.4062]], "relaxed_in": "r²SCAN+rVV10", "starting_structure": "a calculated one from the Materials Project"}, "ground_state": {"method": "r²SCAN+rVV10", "program": "dft", "energy_above_hull_meV_per_atom": 0, "magnetic_order": "none"}, "notes_on_the_results": {"notes": ["ε∞ is 9.93 and ε₀ is 17.7, and 1/ε∞ − 1/ε₀, as a mean over directions, is 0.0439. The longitudinal polar modes that screen most lie between 16 and 29 meV.", "Electrons, at Γ: the conductivity mass is 0.47, and α uses ⟨√m⟩² = 0.61. Summed over the polar modes, α is 0.97, and with a mean phonon of 18 meV the length √(ħ/2mω) is 18.5 Å. The polaron is bound by 17.8 meV, and its mass is 0.59. With the band's anisotropy, the coupling is taken to add to the polaron's mass as α = 1.28 would in a round band. By direction and band, the masses run from about 0.20 to 1.6 or more, so one mass stands for them only roughly. Another valley at the zone-boundary point k = (0, 0.5, 0.5), 0.08 eV further from the gap, is left out.", "Holes, at Γ: the conductivity mass is 0.21, and α uses ⟨√m⟩² = 0.29. Summed over the polar modes, α is 0.64, and with a mean phonon of 18 meV the length √(ħ/2mω) is 27.0 Å. The polaron is bound by 11.9 meV, and its mass is 0.24. With the band's anisotropy, the coupling is taken to add to the polaron's mass as α = 0.97 would in a round band. By direction and band, the masses run from about 0.076 to 0.96 or more, so one mass stands for them only roughly.", "With so narrow a calculated gap, ε∞ and a light band's mass can be far off, and the polarons' values with them.", "Spin–orbit coupling more than halves the gap in r²SCAN+rVV10, so these values, which leave it out, may be far off.", "The remaining notes are on the crystal's structure and ground state.", "Only estimates put some other structures of this formula higher, so one may still be lower. They rest partly on a stored DFT result in the DFT code's r²SCAN, shifted by a fit to the scale of the DFT code's r²SCAN+rVV10, and partly on a structure that a learned potential relaxed, and DFT didn't."]}, "run_times": {"this_property": ["r²SCAN+rVV10 finite-difference Γ-point phonons with their ground state (12 atoms, 72 k-points): 72 s on 16 vCPUs (AMD EPYC).", "r²SCAN DFPT permittivity and Born charges with their ground state (12 atoms, 72 k-points, 270-point k-mesh for the density and further k-points of its own for the field's response): 76 s on 16 vCPUs (AMD EPYC).", "r²SCAN+rVV10 single point with band energies (12 atoms, 72 k-points, bands at 56 k-points): 7 s on 16 vCPUs (AMD EPYC).", "r²SCAN+rVV10 single point with band energies, 3 runs (12 atoms, 72 k-points, bands at 4 k-points): 9 to 13 s each on 4 vCPUs (AMD EPYC), summing to 32 s.", "Together these used 43 vCPU-minutes."]}}